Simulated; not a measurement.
{"formula": "Cu(O2)(SeO3)", "space_group": "P2_12_12_1", "property": "Bader charges", "method": {"name": "r²SCAN, with Bader's analysis of the density", "program": "our DFT code", "known_error": "In our tests on over 100 crystals, our DFT code's and VASP's mean charges of an element differed by 0.01 e in the median, and by about 0.3 e at most, in perchlorates, where our DFT code's match a calculation with all the electrons."}, "notes": ["Sites are numbered by element in the order of the structure's list, and are given only where an element's atoms differ by 0.05 e or more.", "A Bader charge is not an oxidation state: in a salt it's usually smaller, and in an alloy it also counts how the atoms share the space.", "Our own script averages the atoms' charges, and gives any maximum of the density on a bond between two like atoms of a non-metal or metalloid to those atoms.", "The remaining notes are on the crystal's structure and ground state.", "r²SCAN can choose the wrong magnetic order, or give one to a crystal that really has none."], "caution": "The crystal's structure or ground state is in some doubt; see the notes after the results.", "structure": {"cell": {"a": 5.232, "b": 7.268, "c": 10.704}, "sites": [["Cu", "4a", 0.2571, 0.0343, 0.4028], ["Se", "4a", 0.0924, 0.1852, 0.1383], ["O", "4a", 0.0202, 0.0938, 0.2815], ["O", "4a", 0.0608, 0.7218, 0.9042], ["O", "4a", 0.0805, 0.6098, 0.8194], ["O", "4a", 0.0643, 0.9881, 0.0514], ["O", "4a", 0.2001, 0.7774, 0.3968]], "relaxed_in": "r²SCAN", "starting_structure": "a calculated one from the Alexandria database"}, "values": {"mean_charges_e": {"Cu": 1.24, "Se": 2.08, "O": -0.66}, "charges_of_unlike_sites_e": {"O1": -1.07, "O2": -0.13, "O3": -0.02, "O4": -1.04, "O5": -1.06}, "mean_basin_volumes_Å3": {"Cu": 12.1, "Se": 15.6, "O": 14.8}}, "ground_state": {"method": "r²SCAN", "program": "our DFT code", "energy_above_hull_meV_per_atom": 123, "magnetic_order": "antiferromagnetic"}, "notes_on_the_results": {"notes": ["The remaining notes are on the crystal's structure and ground state.", "Another structure of this formula, one from the Materials Project in space group P2_1/c, lies 39 meV per atom below the crystal.", "Without a U, the gap in r²SCAN of a compound with moments on an open d shell can be several times too narrow."]}, "run_times": {"this_property": ["Our DFT code, r²SCAN single point with Bader charges (28 atoms, 108 k-points, spin-polarised): 1.9 min on 16 vCPUs (AMD EPYC)."]}}